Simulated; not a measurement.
{"formula": "Mn2ZnN", "space_group": "Cmcm", "property": "orbital make-up of the electronic states", "method": {"name": "r²SCAN, with Löwdin's projections of the states", "program": "our DFT code", "known_error": "In our tests on 61 crystals, our DFT code and VASP agreed within 0.05 eV on a centre and 1 point on a share nine times in ten, but another choice of orbitals often changes a share by 10 to 60% of itself, and typically moves a centre by 0.1 eV, or by 0.3 for an early metal's d and 0.7 for a metal's p."}, "notes": ["Our DFT code projects the states on free atoms' orbitals, made orthogonal by Löwdin's method, and our own script averages over energy, so counts and shares are approximate.", "A shell's centre is the mean energy of the middle 80% of its filled states, over all its element's atoms, and its marks are the means around their 10% and 90% points. Its count includes its share of the bonds, so a formally empty shell has one too.", "What a shell has below the lowest energy that is counted, as in the 2s bands of N, O and F, is left out, so its count can be short.", "In our tests against measurement (in arXiv:1505.05245 and arXiv:2007.11150), r²SCAN put the d states of Zn and Cd 1.6 to 3.2 eV too high.", "Energies are from the Fermi level, and states are counted down to −12 eV, or −17 for Zn 3d. A shell may have gaps between its marks, so its centre is a mean and needn't be a level. Weight in a distant band can pull a mark far out, and the centre too.", "Densities of states are of both spins, and are converged to about 5%, except beside narrow peaks and in dips. Those at the Fermi level are averaged over about 0.1 eV, so beside a steep edge they take in its tail.", "The rest of the states lies in shells that aren't named, such as most elements' outer s, or in no orbital, as between the atoms. Most metals' empty p shells aren't projected on, so their neighbours' counts and shares take in part of that weight.", "The remaining notes are on the crystal's structure and ground state.", "r²SCAN can give a metal moments that are too large, or that the real one lacks, and can choose the wrong order.", "r²SCAN's large moments on Mn made several metals' volumes over 5% too large in our tests."], "caution": "The crystal's structure or ground state is in some doubt; see the notes after the results.", "structure": {"cell": {"a": 2.85, "b": 15.996, "c": 4.122}, "sites": [["Mn", "4c", 0, 0.1125, 0.25], ["Mn", "4c", 0, 0.2929, 0.25], ["Zn", "4c", 0, 0.4591, 0.25], ["N", "4c", 0, 0.7009, 0.25]], "relaxed_in": "r²SCAN", "starting_structure": "a calculated one, made by putting other elements into a structure from the Materials Project or the Crystallography Open Database and relaxing it with the learned potential PET-OMat"}, "values": {"filled_shells": {"Mn 3d": {"electrons_per_atom": 5.5, "centre_eV": -3.25, "lower_mark_eV": -6.2, "upper_mark_eV": -1.2}, "Zn 3d": {"electrons_per_atom": 10.0, "centre_eV": -7.72, "lower_mark_eV": -8.2, "upper_mark_eV": -7.2}, "N 2p": {"electrons_per_atom": 4.4, "centre_eV": -5.67, "lower_mark_eV": -7.6, "upper_mark_eV": -2.0}}, "states_at_the_fermi_level_per_eV_per_atom": 0.3, "mean_states_per_eV_per_atom_in_ranges_from_the_fermi_level": {"−1.5 to 0 eV": 0.37, "−0.3 to 0 eV": 0.33, "0 to 0.3 eV": 0.29, "0 to 1.5 eV": 0.46}, "shares_at_the_fermi_level_percent": {"Mn 3d": 67, "N 2p": 10, "Zn 3d": 1, "the rest": 23}, "states_at_the_fermi_level_per_eV_per_atom_of_its_element": {"Mn 3d": 0.4, "Zn 3d": 0.008, "N 2p": 0.11}}, "ground_state": {"method": "r²SCAN", "program": "our DFT code", "energy_above_hull_meV_per_atom": 16, "magnetic_order": "antiferromagnetic"}, "notes_on_the_results": {"notes": ["Within 1.5 eV of the Fermi level the density of states, per eV and atom and averaged over about 0.1 eV, is highest (0.82) at the upper end of that range. Within 1.5 eV of the Fermi level it is lowest (0.28) at +0.10 eV.", "The remaining notes are on the crystal's structure and ground state.", "In its magnetic order, a distortion strains the crystal by up to 1.3% and shifts atoms by up to 0.07 Å, which is averaged out in the structure that is given."]}, "run_times": {"this_property": ["Our DFT code, r²SCAN single point with density of states (16 atoms, 315 k-points, 1,728-point k-mesh for the density of states, spin-polarised): 2.9 min on 16 vCPUs (Intel Xeon)."]}}